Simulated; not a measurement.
{"formula": "ScCrPt6", "space_group": "P4/mmm", "property": "magnetic ground state among collinear orders", "method": {"name": "r²SCAN", "program": "dft", "known_error": "On metals of V to Ni other than oxides and halides in our tests, it told rightly whether a magnet has a net moment or is an antiferromagnet in 82 of 96, made strong magnets' net moments 14% too large on average, and gave moments to 13 of 22 that have no magnetic order. Its competing phases and elements may have used any of our builds. Put on one zero, their energies agreed within 0.13 meV per atom in nine of ten, but about one magnetic run in fifty ended in another state."}, "notes": ["The moments are spins alone, and a site's is that within a sphere whose radius is about 0.4 of its atom's shortest bond.", "The values with spin–orbit coupling rest on a further run, with no atom moved and the spins started along c. All the others leave it out.", "r²SCAN puts the magnetic metals Cr, Fe and Co too low in energy beside many of their compounds, so one that has been made can seem unstable, most of all where that element is among its competing phases.", "Plain r²SCAN's moments in the antiferromagnetic metals that we tested were about right where the measured ones are large, but 1 to 2 μB too high where those are about 2 μB or less. Plain r²SCAN also gives moments, small or large, to many metals that have no magnetic order."], "caution": "Some of these results are doubtful; see the notes after them.", "structure": {"cell": {"a": 3.932, "c": 7.928}, "sites": [["Sc", "1a", 0, 0, 0], ["Cr", "1b", 0, 0, 0.5], ["Pt", "1c", 0.5, 0.5, 0], ["Pt", "1d", 0.5, 0.5, 0.5], ["Pt", "4i", 0, 0.5, 0.2542]], "relaxed_in": "r²SCAN", "starting_structure": "a calculated one from the Alexandria database"}, "values": {"magnetic_order": "antiferromagnetic", "kind_of_order_is_decided_in_this_method": true, "net_moment_μB_per_formula_unit": 0.0, "site_moments_μB": {"Cr": [3.26, -3.26]}, "with_spin_orbit": {"sizes_of_spin_moments_μB": {"Cr": 3.24}}, "without_it_on_the_same_k_points": {"sizes_of_spin_moments_μB": {"Cr": 3.25}}, "list_of_orders": [{"order": "the ground state's order (spins opposed in none of the Cr–Cr pairs at 3.93 Å and all at 7.92 Å)", "energy_meV_per_magnetic_atom": -23}, {"order": "parallel spins", "energy_meV_per_magnetic_atom": 0}, {"order": "spins opposed in all of the Cr–Cr pairs at 3.93 Å and all at 7.92 Å", "energy_meV_per_magnetic_atom": 46}, {"order": "spins opposed in half of the Cr–Cr pairs at 3.93 Å and none at 7.92 Å", "energy_meV_per_magnetic_atom": 49}]}, "ground_state": {"method": "r²SCAN", "program": "dft", "energy_above_hull_meV_per_atom": 17}, "notes_on_the_results": {"notes": ["By their coarse meshes of k-points, the list's energies can be several meV off.", "Spins are parallel out to 7.86 Å, and opposed in all of the Cr–Cr pairs at 7.93 Å and in none at 8.79 Å. The spins form alternating (001) layers, 7.9 Å apart.", "This is the lowest state found from six collinear starts. The list's distances and energies, per Cr, are from rougher runs with fewer k-points, on the structure relaxed from parallel spins. With the two compared states relaxed and with the full k-points, this state lies 25 meV per Cr below parallel spins. The list leaves out further states, from +52 up."]}}